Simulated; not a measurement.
{"conductor": "Au (fcc)", "space_group": "Fm-3m (225)", "shape": "a free-standing (111) film", "atoms_in_the_bare_cut's_repeat": "Au4", "nominal_thickness_nm_at_r²SCAN's_lattice": 0.95, "series": ["The (111) films of Au (fcc)"], "about": "The ballistic conductance counts the channels that are open along the current, with the atoms at rest. It's the most that this perfect periodic structure could pass, with ideal contacts, and isn't a resistivity: a real line conducts far less once it's longer than a mean free path, and roughness can scatter its surface's states most.", "method": "Plane-wave PAW DFT in VASP, in r²SCAN, PBEsol, RPBE and PBEsol+SOC, at 450 eV, with the datasets Au, about 15 Å of vacuum and no dipole correction. The structure is r²SCAN's, and in PBEsol and RPBE it's scaled evenly to that method's own bulk volume, without being relaxed again. PBEsol+SOC adds spin–orbit coupling to PBEsol's converged potential, without further self-consistency. The self-consistent run, which gives the work function, has a Gaussian smearing of 0.06 eV, and k-points that span 96 Å or more. In its fixed potential we took the bands and their slopes at 1020 k-points in r²SCAN, on a mesh that is 4 times as fine near the Fermi level. Our own script then continued each level linearly across its cell of that mesh, found the chemical potential at 300 K, and averaged the number of open channels over the electrons' energies. The bulk's values are calculated likewise, along the same direction. The nominal thickness is that of a layer that holds the conductor's atoms at the bulk's mean volume for an atom. The excess energy is at 0 K, over as much of the bulk crystal as its atoms make. 1 fΩ m² is 10⁻¹⁵ Ω m², and one quantum is 77.5 µS.", "structure_found_by": "It's a flat cut through the crystal. It keeps r²SCAN's bulk lattice along its plane, in the shortest repeat. PBEsol relaxed all its atoms, both as cut and from a shaken start with no symmetry. The shaken one ended no lower, to within 4 meV, so r²SCAN then relaxed the other. Longer repeats and other packings weren't searched, so it needn't be the lowest form, and a real film might reconstruct or break up. r²SCAN's relaxation has 0.1 eV of smearing, and k-points that span 40 Å or more. With those it also tried a start with parallel moments and one with mixed signs. No moment of 0.1 μB stayed that lowers the cell by 3 meV, so the final runs start with no spin.", "tests": "Our sums gave free electrons' exact conductance within 1% in one, two and three dimensions, but they can miscount at a node or a small gap, usually upwards, unless the mesh there is very fine. Several metals' bulk conductances are within about 1% of those that a second code, our DFT code, gave by another method, and CoSi's and CuAl2's within 3%. A finer mesh moved most tested bulks' by at most about 1%. In seven films, of Cu, Ru, Mo, NiAl, MoP, CoSi and NbAs, a cutoff of 600 eV, 5 Å more vacuum, denser k-points or a finer mesh for the bands moved r²SCAN's conductance by at most 1.1%, its excess energy by 0.4% and its work function by 0.03 eV (0.7%). ", "lab_check": "The conductance hasn't been checked against measurements. The work functions missed our check, on 24 clean faces of ten elements, in films of 1.5 nm or more, against Derry, Kern and Worth's recommended values (as arXiv:1902.07811 quotes them). On average r²SCAN's were 0.28 eV (5.9%) off, PBEsol's 0.20 eV (4.2%) and RPBE's 0.41 eV (8.7%), mostly too low, where our mark was 5%. Their changes between faces were 38 to 43% off, against a mark of 35%, though about 89% had the right sign.", "results": {"r²SCAN": {"ballistic_conductance_along": {"[10-1]": {"in_quanta_of_2e2_over_h_per_nm_of_width": 11.7, "per_area_of_the_cross_section_per_fOhm_m2": 0.951, "the_bulk's_per_fOhm_m2": 0.902, "over_the_bulk's": 1.05, "quanta_with_the_chemical_potential_shifted_by_eV": {"-0.2": 11.3, "-0.1": 11.5, "+0.1": 11.8, "+0.2": 11.9}, "conductivity_over_the_bulk's_if_all_states_had_one_lifetime": 1.03}, "[1-21]": {"in_quanta_of_2e2_over_h_per_nm_of_width": 10.8, "per_area_of_the_cross_section_per_fOhm_m2": 0.879, "the_bulk's_per_fOhm_m2": 0.865, "over_the_bulk's": 1.02, "quanta_with_the_chemical_potential_shifted_by_eV": {"-0.2": 10.4, "-0.1": 10.7, "+0.1": 10.9, "+0.2": 10.9}, "conductivity_over_the_bulk's_if_all_states_had_one_lifetime": 1.03}}, "density_of_states_at_the_chemical_potential_per_eV_and_atom_of_the_conductor": 0.286, "the_bulk's_density_of_states": 0.27, "work_function_eV": 5.2, "excess_energy_eV_per_atom": 0.202, "excess_energy_per_nominal_surface_J_m2": 0.88}, "PBEsol": {"lengths_scaled_by": 0.9891, "ballistic_conductance_along": {"[10-1]": {"in_quanta_of_2e2_over_h_per_nm_of_width": 11.7, "per_area_of_the_cross_section_per_fOhm_m2": 0.965, "the_bulk's_per_fOhm_m2": 0.918, "over_the_bulk's": 1.05, "quanta_with_the_chemical_potential_shifted_by_eV": {"-0.2": 11.5, "-0.1": 11.7, "+0.1": 11.8, "+0.2": 11.9}, "conductivity_over_the_bulk's_if_all_states_had_one_lifetime": 1.01}, "[1-21]": {"in_quanta_of_2e2_over_h_per_nm_of_width": 10.7, "per_area_of_the_cross_section_per_fOhm_m2": 0.882, "the_bulk's_per_fOhm_m2": 0.883, "over_the_bulk's": 0.998, "quanta_with_the_chemical_potential_shifted_by_eV": {"-0.2": 10.5, "-0.1": 10.7, "+0.1": 10.8, "+0.2": 11.0}, "conductivity_over_the_bulk's_if_all_states_had_one_lifetime": 1.01}}, "density_of_states_at_the_chemical_potential_per_eV_and_atom_of_the_conductor": 0.305, "the_bulk's_density_of_states": 0.284, "work_function_eV": 5.3, "excess_energy_eV_per_atom": 0.223, "excess_energy_per_nominal_surface_J_m2": 0.99}, "RPBE": {"lengths_scaled_by": 1.0173, "ballistic_conductance_along": {"[10-1]": {"in_quanta_of_2e2_over_h_per_nm_of_width": 11.5, "per_area_of_the_cross_section_per_fOhm_m2": 0.917, "the_bulk's_per_fOhm_m2": 0.873, "over_the_bulk's": 1.05, "quanta_with_the_chemical_potential_shifted_by_eV": {"-0.2": 11.0, "-0.1": 11.3, "+0.1": 11.6, "+0.2": 11.7}, "conductivity_over_the_bulk's_if_all_states_had_one_lifetime": 1.04}, "[1-21]": {"in_quanta_of_2e2_over_h_per_nm_of_width": 10.7, "per_area_of_the_cross_section_per_fOhm_m2": 0.851, "the_bulk's_per_fOhm_m2": 0.836, "over_the_bulk's": 1.02, "quanta_with_the_chemical_potential_shifted_by_eV": {"-0.2": 10.2, "-0.1": 10.5, "+0.1": 10.8, "+0.2": 10.8}, "conductivity_over_the_bulk's_if_all_states_had_one_lifetime": 1.04}}, "density_of_states_at_the_chemical_potential_per_eV_and_atom_of_the_conductor": 0.313, "the_bulk's_density_of_states": 0.295, "work_function_eV": 5.01, "excess_energy_eV_per_atom": 0.124, "excess_energy_per_nominal_surface_J_m2": 0.52}, "PBEsol+SOC": {"lengths_scaled_by": 0.9891, "ballistic_conductance_along": {"[10-1]": {"in_quanta_of_2e2_over_h_per_nm_of_width": 11.6, "per_area_of_the_cross_section_per_fOhm_m2": 0.957, "the_bulk's_per_fOhm_m2": 0.917, "over_the_bulk's": 1.04, "quanta_with_the_chemical_potential_shifted_by_eV": {"-0.2": 11.4, "-0.1": 11.6, "+0.1": 11.9, "+0.2": 12.0}, "conductivity_over_the_bulk's_if_all_states_had_one_lifetime": 1.0}, "[1-21]": {"in_quanta_of_2e2_over_h_per_nm_of_width": 10.7, "per_area_of_the_cross_section_per_fOhm_m2": 0.879, "the_bulk's_per_fOhm_m2": 0.884, "over_the_bulk's": 0.995, "quanta_with_the_chemical_potential_shifted_by_eV": {"-0.2": 10.4, "-0.1": 10.6, "+0.1": 10.9, "+0.2": 11.1}, "conductivity_over_the_bulk's_if_all_states_had_one_lifetime": 1.0}}, "density_of_states_at_the_chemical_potential_per_eV_and_atom_of_the_conductor": 0.32, "the_bulk's_density_of_states": 0.3}}, "agreement_on_the_conductance_per_area": {"[10-1]": {"range_across_methods_as_percent_of_their_mean": 5, "it_is": "above the bulk's in every method"}, "[1-21]": {"range_across_methods_as_percent_of_their_mean": 4, "it_is": "within 3% of the bulk's in at least one method"}}, "inside_the_film": {"about": "In r²SCAN. The shares of the conductance along [10-1] weigh each state by its projections on the atoms' spheres, which favour d orbitals.", "layers": 4, "spacings_of_the_top_layers_in_the_bulk_and_here_A": [[2.383, 2.391], [2.383, 2.345], [2.383, 2.391]], "percent_of_the_conductance_by_layer_from_the_top": [["Au", 26.3], ["Au", 23.7], ["Au", 23.7], ["Au", 26.3]]}, "structure_in_r²SCAN": {"repeat_A": [[2.9184, 0.0, 0.0], [1.4592, 2.5274, 0.0]], "currents'_directions": {"[10-1]": [1.0, 0.0, 0.0], "[1-21]": [0.0, -1.0, 0.0]}, "atoms_A": [["Au", 0.0, 0.0, 7.487], ["Au", 2.918, 1.685, 9.878], ["Au", 1.459, 0.842, 12.222], ["Au", 0.0, 0.0, 14.613]]}, "run_times": ["r²SCAN relaxation of a bulk crystal, in VASP, 2 runs (1 atoms): 11 to 29 s each on 16 vCPUs (AMD EPYC, Intel Xeon).", "r²SCAN bands of a bulk crystal, in VASP (1 atoms): 140 s on 16 vCPUs (AMD EPYC).", "PBEsol relaxation of a bulk crystal, in VASP, 2 runs (1 atoms): 5 to 12 s each on 16 vCPUs (AMD EPYC).", "PBEsol bands of a bulk crystal, in VASP (1 atoms): 50 s on 16 vCPUs (AMD EPYC).", "RPBE relaxation of a bulk crystal, in VASP, 2 runs (1 atoms): 8 to 11 s each on 16 vCPUs (AMD EPYC).", "RPBE bands of a bulk crystal, in VASP (1 atoms): 76 s on 16 vCPUs (Intel Xeon).", "PBEsol bands with spin–orbit coupling of a bulk crystal, in VASP (1 atoms): 169 s on 16 vCPUs (Intel Xeon).", "PBEsol relaxation of a film, in VASP, 2 runs (4 atoms): 64 to 101 s each on 16 vCPUs (AMD EPYC).", "r²SCAN relaxation of a film, in VASP (4 atoms): 105 s on 16 vCPUs (AMD EPYC).", "r²SCAN single point of a film, in VASP, 2 runs (4 atoms): 92 to 149 s each on 16 vCPUs (AMD EPYC, Intel Xeon).", "r²SCAN bands of a film, in VASP (4 atoms): 1,182 s on 16 vCPUs (AMD EPYC).", "r²SCAN single point of a bulk crystal, in VASP (1 atoms): 215 s on 16 vCPUs (AMD EPYC).", "PBEsol bands of a film, in VASP (4 atoms): 326 s on 16 vCPUs (AMD EPYC).", "PBEsol single point of a bulk crystal, in VASP (1 atoms): 62 s on 16 vCPUs (AMD EPYC).", "RPBE bands of a film, in VASP (4 atoms): 473 s on 16 vCPUs (Intel Xeon).", "RPBE single point of a bulk crystal, in VASP (1 atoms): 89 s on 16 vCPUs (AMD EPYC).", "PBEsol bands with spin–orbit coupling of a film, in VASP (4 atoms): 2,905 s on 16 vCPUs (AMD EPYC)."]}